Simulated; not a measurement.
{"formula": "K3NaPa2Se6", "space_group": "C2/m", "property": "magnetic ordering temperature, exchange couplings and magnons", "method": {"name": "r²SCAN linear response, with a classical Monte Carlo", "program": "The DFT code and UppASD 6.0.2", "known_error": "Our tests had too few crystals with such spins to give its error."}, "notes": ["These values belong to the calculated collinear order, which may well not be the real one, and another order would have others.", "The spins are turned slightly, with all the electrons free to relax, and the energy is mapped on E = −Σ J e·e over pairs of unit vectors, so a positive J favours parallel spins.", "The response is on a k-mesh of 36 points, with 252 empty bands and a smearing of 0.05 eV.", "The Curie–Weiss temperature is much rougher than an ordering temperature, and can have the wrong sign where couplings compete.", "With the same couplings, quantum spins S would have mean-field and Curie–Weiss temperatures (S + 1)/S times as large as these classical ones.", "The remaining notes are on the crystal's structure and ground state.", "Few compounds of Pa have been made, so a missing competing phase is likelier than usual.", "A partly filled 5f shell has several states in r²SCAN, and a calculation can end in one that is up to 0.1 eV per atom above the lowest, with another gap and another ranking of the magnetic orders.", "r²SCAN puts the filled 5f levels of protactinium too high and the empty ones too low, so the real gap may be much wider than r²SCAN's.", "With spin–orbit coupling a gap in r²SCAN+rVV10 is usually too narrow, so it needn't be nearer the real one than the gap without.", "r²SCAN+rVV10 can choose the wrong magnetic order, or give one to a crystal that really has none."], "caution": "Some of these results are doubtful; see the notes after them.", "values": {"neel_temperature_K": null}, "structure": {"cell": {"a": 19.464, "b": 4.292, "c": 9.013, "beta": 107.08}, "sites": [["K", "2a", 0, 0, 0], ["K", "4i", 0.343, 0, 0.6698], ["Na", "2c", 0, 0, 0.5], ["Pa", "4i", 0.3383, 0, 0.1777], ["Se", "4i", 0.1687, 0, 0.616], ["Se", "4i", 0.1776, 0, 0.0557], ["Se", "4i", 0.4836, 0, 0.2549]], "relaxed_in": "r²SCAN+rVV10", "starting_structure": "a calculated one from the Alexandria database"}, "ground_state": {"method": "r²SCAN+rVV10", "program": "dft", "energy_above_hull_meV_per_atom": 34, "magnetic_order": "antiferromagnetic"}, "notes_on_the_results": {"notes": ["Because of the f moments of Pa, none of the figures below is given as a value.", "In this calculation it is an insulator. Its spins are Pa 1.01 μB, with what they induce around them. Spin–orbit coupling is left out, and the functional describes the f moments of Pa badly, so what follows may be far from the truth.", "The chief couplings in meV, each with the first atom's number of such neighbours and how their spins lie: Pa–Pa +0.07 (2 at 4.29 Å, opposed), −0.24 (2 at 4.50 Å, half opposed), +0.11 (1 at 7.20 Å, parallel), +0.09 (2 at 7.55 Å, half opposed), +0.07 (1 at 7.86 Å, parallel), +0.03 (2 at 7.86 Å, half opposed), −0.05 (2 at 8.58 Å, parallel).", "All of one atom's couplings add up to: Pa +0.06 meV. In such a sum each counts as positive where it favours this order. The model fades them out between 7 and 14 Å, and each sum is of the faded ones, though the chief couplings are given whole. Couplings that aren't listed change these sums markedly. Pairs that the crystal's symmetry relates have different couplings in this order, which no Heisenberg model on a rigid lattice would give. The couplings are therefore averaged, and then add up to: Pa 0.00 meV. In the model, parallel spins lie 0.03 meV per spin above this order, with the structure held.", "Cooled in UppASD, the model ends in a spiral or canted state, 0.34 meV per spin below this order. That gain is 99.3% of the cooled state's energy. In that state the Pa–Pa pairs at 4.50 Å that are parallel in this order have a mean cosine of −0.80, and the Pa–Pa pairs at 8.58 Å that are parallel in this order have a mean cosine of −0.97. That is for the averaged couplings. With those that were calculated, a small turn lowers this order's energy markedly, so a canted state or another order may lie lower.", "In a classical Monte Carlo (UppASD) the cooled state orders at 1.1 K, against 2.6 K in mean field. That state isn't the collinear order that was calculated. Couplings from small turns may not hold so far from the calculated order, so they suggest only that turning some spins would lower it. The Curie–Weiss temperature is −0.21 K for these classical spins.", "In our tests this response put near neighbours' couplings up to about 4 meV too far in favour of the order that it started from. With couplings as weak as these, that can decide whether the order is stable, and raise its temperature and its magnons' energies and speeds.", "The remaining notes are on the crystal's structure and ground state.", "The ground state's moments on protactinium are the spins alone, without the orbital moments that spin–orbit coupling brings. The real moments on protactinium, and their order, may be quite different, or they may vanish.", "The ground state's band edges weren't searched for again with spin–orbit coupling, so its gap with that may be too wide."]}, "run_times": {"this_property": ["r²SCAN single point (24 atoms, 36 k-points, spin-polarised, light settings): 63 s on 16 vCPUs (Intel Xeon).", "r²SCAN single point with exchange couplings (24 atoms, 36 k-points, spin-polarised): 14 min on 32 vCPUs (Intel Xeon).", "UppASD, classical Heisenberg Monte Carlo temperature scan with the model's ground state (4 spins and 122 couplings per cell, supercells of some thousands of spins): 3.5 min on 16 vCPUs (AMD EPYC).", "Together these used 8.5 vCPU-hours."]}}